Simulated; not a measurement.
{"formula": "KSe3", "space_group": "C2", "property": "infrared spectrum", "method": {"name": "r²SCAN+rVV10, from the harmonic vibrations at Γ and the Born charges, with the response to a field in r²SCAN", "program": "dft", "known_error": "In our tests of r²SCAN on 200 measured infrared and Raman lines of 41 crystals, half of the frequencies were within 1.6% and nine in ten within 7%, soft ones worst, but no intensity was compared with a measurement."}, "notes": ["By symmetry, the optical modes are 11A + 10B, seen in both Raman and infrared spectra.", "Only a few kinds of bond are examined in naming a mode's motion, so it may also stretch others.", "The lines are at their harmonic, transverse frequencies. Stability away from Γ wasn't calculated. Intensities are areas, averaged over directions and for a mole of the formula as it's written. A relative one has the largest as 100. Brackets give the direction of the field that is absorbed. Only the main shares of the kinetic energy are given."], "caution": "Some of these results are doubtful; see the notes after them.", "values": {"infrared_active_lines": 21, "strongest_line_cm-1": 149, "its_intensity_km_per_mol": 59.6, "total_intensity_km_per_mol": 276, "highest_polar_longitudinal_frequency_cm-1": 261, "lines": [{"frequency_cm-1": 17, "symmetry": "B (⊥ b)", "relative_intensity": 5, "raman_active": true, "kinetic_energy": "Se 92%", "motion": "bends Se₆ groups"}, {"frequency_cm-1": 24, "symmetry": "A (∥ b)", "relative_intensity": 5, "raman_active": true, "kinetic_energy": "Se 83%, K 17%", "motion": "bends Se₆ groups"}, {"frequency_cm-1": 40, "symmetry": "B (⊥ b)", "relative_intensity": 3, "raman_active": true, "kinetic_energy": "Se 100%", "motion": "turns Se₆ groups"}, {"frequency_cm-1": 52, "symmetry": "A (∥ b)", "relative_intensity": 12, "raman_active": true, "kinetic_energy": "Se 88%", "motion": "turns Se₆ groups"}, {"frequency_cm-1": 53, "symmetry": "B (⊥ b)", "relative_intensity": 7, "raman_active": true, "kinetic_energy": "K 55%, Se 45%"}, {"frequency_cm-1": 58, "symmetry": "A (∥ b)", "relative_intensity": 9, "raman_active": true, "kinetic_energy": "Se 84%, K 16%", "motion": "bends Se₆ groups"}, {"frequency_cm-1": 73, "symmetry": "B (⊥ b)", "relative_intensity": 6, "raman_active": true, "kinetic_energy": "Se 58%, K 42%"}, {"frequency_cm-1": 87, "symmetry": "A (∥ b)", "relative_intensity": 29, "raman_active": true, "kinetic_energy": "K 63%, Se 37%"}, {"frequency_cm-1": 94, "symmetry": "A (∥ b)", "relative_intensity": 3, "raman_active": true, "kinetic_energy": "Se 67%, K 33%", "motion": "bends Se₆ groups"}, {"frequency_cm-1": 102, "symmetry": "B (⊥ b)", "relative_intensity": 12, "raman_active": true, "kinetic_energy": "Se 84%, K 16%"}, {"frequency_cm-1": 107, "symmetry": "B (⊥ b)", "relative_intensity": 51, "raman_active": true, "kinetic_energy": "K 56%, Se 44%"}, {"frequency_cm-1": 112, "symmetry": "A (∥ b)", "relative_intensity": 19, "raman_active": true, "kinetic_energy": "Se 93%", "motion": "bends Se₆ groups"}, {"frequency_cm-1": 120, "symmetry": "B (⊥ b)", "relative_intensity": 30, "raman_active": true, "kinetic_energy": "Se 85%, K 15%", "motion": "bends Se₆ groups"}, {"frequency_cm-1": 128, "symmetry": "A (∥ b)", "relative_intensity": 16, "raman_active": true, "kinetic_energy": "K 59%, Se 41%"}, {"frequency_cm-1": 149, "symmetry": "A (∥ b)", "relative_intensity": 0, "raman_active": true, "kinetic_energy": "K 79%, Se 21%"}, {"frequency_cm-1": 149, "symmetry": "B (⊥ b)", "relative_intensity": 100, "raman_active": true, "kinetic_energy": "K 80%, Se 20%"}, {"frequency_cm-1": 184, "symmetry": "A (∥ b)", "relative_intensity": 0, "raman_active": true, "kinetic_energy": "Se 100%", "motion": "stretches Se–Se antisymmetrically"}, {"frequency_cm-1": 228, "symmetry": "B (⊥ b)", "relative_intensity": 12, "raman_active": true, "kinetic_energy": "Se 100%", "motion": "stretches Se–Se"}, {"frequency_cm-1": 230, "symmetry": "A (∥ b)", "relative_intensity": 1, "raman_active": true, "kinetic_energy": "Se 100%", "motion": "stretches Se–Se symmetrically"}, {"frequency_cm-1": 249, "symmetry": "A (∥ b)", "relative_intensity": 70, "raman_active": true, "kinetic_energy": "Se 100%", "motion": "stretches Se–Se"}, {"frequency_cm-1": 258, "symmetry": "B (⊥ b)", "relative_intensity": 72, "raman_active": true, "kinetic_energy": "Se 100%", "motion": "stretches Se–Se"}]}, "structure": {"cell": {"a": 11.207, "b": 5.376, "c": 8.107, "beta": 95.52}, "sites": [["K", "4c", 0.0728, 0, 0.2547], ["Se", "4c", 0.1349, 0.5089, 0.7045], ["Se", "4c", 0.1113, 0.4958, -0.0078], ["Se", "4c", 0.1966, 0.91, 0.6355]], "relaxed_in": "r²SCAN+rVV10", "starting_structure": "a calculated one from the Materials Project"}, "ground_state": {"method": "r²SCAN+rVV10", "program": "dft", "energy_above_hull_meV_per_atom": 67, "magnetic_order": "none"}, "notes_on_the_results": {"notes": ["The Born charges, as means over directions and each element's atoms, are 1.22 for K and −0.41 for Se. A line's dipole needn't follow from the mean Born charges, since their principal values run from −1.99 to 1.69 for Se.", "The lowest vibration at Γ, at 17 cm⁻¹, is too near zero to tell whether the crystal would distort.", "The remaining notes are on the crystal's structure and ground state.", "The crystal's relaxation moved far from the starting structure.", "Another structure of this formula, one built by analogy with a form of KS₃, in space group P2_1/c, lies 55 meV per atom below the crystal.", "At its size, the gap in r²SCAN+rVV10 is typically 20 to 40% too narrow, by our tests, and can be under half the real one."]}, "run_times": {"this_property": ["r²SCAN+rVV10 finite-difference Γ-point phonons with their ground state, 2 runs (8 atoms): 1.7 min (180 k-points) and 8.0 min (726 k-points) on 16 vCPUs (AMD EPYC).", "r²SCAN DFPT permittivity and Born charges with their ground state (8 atoms, 180 k-points, further k-points of its own for the field's response): 63 s on 16 vCPUs (AMD EPYC).", "Together these used 2.9 vCPU-hours."]}}